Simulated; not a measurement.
{"formula": "Ba2LaReO6", "space_group": "Fm-3m", "property": "electric field gradients and quadrupole couplings", "method": {"name": "r²SCAN", "program": "dft", "known_error": "In our tests on 74 crystals, none a known magnet or with a U, 83 quadrupole couplings lay typically 10% from the measured ones, but small ones can be far off, and in four salts with nearly degenerate d orbitals Fe's Mössbauer splittings were mostly 1.6 to 3 times too large."}, "notes": ["The gradients are for atoms at rest. Vzz is the tensor's principal value of largest size. A coupling is the size of eQVzz/h, for the isotope's tabulated quadrupole moment Q (Stone, IAEA, INDC(NDS)-0833, 2021).", "Spin–orbit coupling is left out, which can move the gradients at and beside Re. In our tests it moved some heavy elements' by next to nothing, and Bi's in Bi₂Se₃ by over half.", "The gradients are those of the magnetic state, whose order, uneven filling of the orbitals or slight distortion can give a site a gradient or an asymmetry that the structure's symmetry forbids. Where it makes a site's atoms differ, the largest is given. An NQR line leaves out the hyperfine field of that order, which would split it.", "The remaining notes are on the crystal's structure and ground state.", "A real form can lie above another if it is made at high pressure or temperature. DFT can also misrank two forms, as r²SCAN puts rutile above anatase, and hcp Co above bcc.", "Without a U, r²SCAN can turn an insulating oxide or halide with moments into a metal.", "The magnetic orders were compared without spin–orbit coupling, which is strong on Re, and can change which is lowest.", "r²SCAN can give a metal moments that are too large, or that the real one lacks, and can choose the wrong order."], "caution": "The crystal's structure or ground state is in some doubt; see the notes after the results.", "values": {"sites": {"Ba": {"Vzz_1e21_V_per_m2": 0.0}, "La": {"Vzz_1e21_V_per_m2": 0.0}, "Re": {"Vzz_1e21_V_per_m2": 0.0}, "O": {"Vzz_1e21_V_per_m2": 1.1, "asymmetry": 0.0, "Vzz_axis": "along ⟨100⟩ (towards a neighbouring Re)", "isotope": "17O", "quadrupole_coupling_size_MHz": 0.683, "highest_NQR_line_MHz": 0.205}}}, "structure": {"cell": {"a": 8.617}, "sites": [["Ba", "8c", 0.25, 0.25, 0.25], ["La", "4a", 0, 0, 0], ["Re", "4b", 0.5, 0.5, 0.5], ["O", "24e", 0.2727, 0, 0]], "relaxed_in": "r²SCAN", "starting_structure": "a calculated one from the Materials Project"}, "ground_state": {"method": "r²SCAN", "program": "dft", "energy_above_hull_meV_per_atom": 41, "magnetic_order": "ferromagnetic", "kind_of_order_is_decided_in_this_method": false}, "notes_on_the_results": {"notes": ["Among the atoms of O, Vzz lies along 3 different directions.", "By Löwdin's projections, O's p orbital along the axis of Vzz holds 1.60 electrons, and the two across it 1.67 each on average. These counts move charge from anions to cations, so they compare only between sites with like neighbours, and to about 0.03 electron. In our tests an imbalance of under 0.2 electron followed the gradient poorly.", "The remaining notes are on the crystal's structure and ground state.", "Another structure of this formula, one built by analogy with a form of Ba₂ErReO₆, in space group C2/m, lies 11 meV per atom below the crystal.", "The magnetic order is undecided, since the lowest states are too close to rank with confidence.", "The Re ions lie on a symmetry axis and, by a rough count from the net moment, may have their d level partly filled. Uniform strains that split it led to no clearly lower state, but no run started from a Jahn–Teller distortion that alternates from ion to ion. So r²SCAN could have missed a gap that needs such a distortion, or an order of the orbitals or charges."]}, "run_times": {"this_property": ["r²SCAN single point with electric field gradients, 2 runs (10 atoms, spin-polarised): 18 s (11×11×11 k-mesh) and 25 s (14×14×14 k-mesh) on 16 vCPUs (AMD EPYC).", "r²SCAN single point (10 atoms, 8×8×8 k-mesh, spin-polarised): 37 s on 4 vCPUs (AMD EPYC).", "Together these used 14 vCPU-minutes."]}}